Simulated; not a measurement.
{"formula": "Li4CrGeO6", "space_group": "C2", "property": "relaxed structure and formation energy", "method": {"name": "r²SCAN+U (U = 1 eV on Cr)", "program": "dft", "known_error": "On oxides and halides with a U in our tests, it missed measured formation enthalpies by 0.03 eV per atom and volumes by 1% on average. Its competing phases and elements may have used any of our builds. Put on one zero, their energies agreed within 0.13 meV per atom in nine of ten, but about one magnetic run in fifty ended in another state."}, "notes": ["A learned potential took the relaxation's first steps, and DFT finished it. No distortion of lower symmetry was looked for, except any that an order of spins or orbitals brings, so the crystal may be unstable against one.", "The hull is built from a list of measured and predicted phases of these elements, in the same method. Most of those were relaxed by a learned potential and then loosely by DFT, which in a few left the potential's cell as it was.", "The energies of the metals with a U, and of O₂, F₂ and Cl₂, each have a shift that is fitted to measured formation enthalpies.", "A label such as Li1 counts that element's sites, in the structure's order.", "The formation energy is relative to bcc Li, Cr's fitted energy, diamond Ge and O₂'s fitted energy.", "Our list of phases has no other structure of this formula, so none was compared.", "r²SCAN+U can choose the wrong magnetic order, or give one to a crystal that really has none."], "caution": "Some of these results are doubtful; see the notes after them.", "values": {"formation_energy_eV_per_atom": -2.212, "energy_above_hull_meV_per_atom": 18, "band_gap_eV": 0.85, "gap_is_direct": true, "least_direct_gap_eV": 0.85, "density_g_per_cm3": 4.09, "volume_Å3_per_atom": 8.41, "magnetic_order": "ferromagnetic", "kind_of_order_is_decided_in_this_method": false, "net_moment_μB_per_formula_unit": 2.0, "dimensions_of_bonding": 3, "is_polar": true, "nearest_neighbours_Å": {"Cr–O": 1.85, "Ge–O": 1.88, "Li–O": 2.01}, "neighbours": {"Li1, Li2 and Li3": "6 O at 2.01 to 2.22 Å [LiO₆ octahedron, angles 80 to 101°]", "Li4": "6 O (2 at 2.03 and 4 at 2.11 Å) [LiO₆ octahedron, angles 82 to 97°]", "Cr": "6 O (2 at 1.85 and 4 at 1.96 Å) [CrO₆ octahedron, angles 80 to 97°]", "Ge": "6 O (2 at 1.88, 2 at 1.89 and 2 at 1.93 Å) [GeO₆ octahedron, angles 84 to 93°]", "O1, O2 and O3": "1 Ge at 1.88 to 1.93 Å, 1 Cr at 1.85 to 1.96 Å and 4 Li at 2.01 to 2.22 Å"}, "shortest_distances_of_other_pairs_Å": {"Li–Li": 2.7, "Li–Ge": 2.79, "Li–Cr": 2.82, "Cr–Ge": 2.84}, "lowest_mixture_of_other_formulas": [{"formula": "Li2GeO3", "space_group": "C2/c", "share_of_atoms": 0.5, "formation_energy_eV_per_atom": -2.207, "structure_is_by_analogy": true}, {"formula": "Li3CrO4", "space_group": "Pmn2_1", "share_of_atoms": 0.333, "formation_energy_eV_per_atom": -2.174, "structure_is_from": "the Materials Project"}, {"formula": "LiCrO2", "space_group": "R-3m", "share_of_atoms": 0.167, "formation_energy_eV_per_atom": -2.41, "structure_is_from": "the Materials Project"}], "energy_above_that_mixture_meV_per_atom": 18}, "structure": {"cell": {"a": 5, "b": 8.515, "c": 5.052, "beta": 110.17}, "sites": [["Li", "2a", 0, 0, 0], ["Li", "2a", 0, 0.3174, 0], ["Li", "2a", 0, 0.6722, 0], ["Li", "2b", 0, 0.168, 0.5], ["Cr", "2b", 0, 0.837, 0.5], ["Ge", "2b", 0, 0.4955, 0.5], ["O", "4c", 0.2141, 0.6604, 0.7248], ["O", "4c", 0.2441, 0.4804, 0.2769], ["O", "4c", 0.2495, 0.3438, 0.7259]], "relaxed_in": "r²SCAN+U (U = 1 eV on Cr)", "before_relaxation": {"source": "a calculated one from the Open Quantum Materials Database", "space_group": "C2", "cell": {"a": 5.008, "b": 8.554, "c": 5.048, "beta": 109.99}, "sites": [["Li", "2a", 0, 0, 0], ["Li", "2a", 0, 0.3168, 0], ["Li", "2a", 0, 0.6679, 0], ["Li", "2b", 0, 0.1653, 0.5], ["Cr", "2b", 0, 0.8341, 0.5], ["Ge", "2b", 0, 0.4943, 0.5], ["O", "4c", 0.2168, 0.6597, 0.7278], ["O", "4c", 0.2435, 0.4811, 0.2734], ["O", "4c", 0.2493, 0.3417, 0.7282]]}}, "notes_on_the_results": {"notes": ["Through their 6 O, Li1 to Li3 each share edges with 8 Li, 2 Cr and 2 Ge, and corners with 2 Li (Li–O–Li 169 to 172°), 2 Cr and 2 Ge. Through its 6 O, Li4 shares edges with 6 Li, 3 Cr and 3 Ge, and corners with 6 Li (Li–O–Li 169 to 172°). Through its 6 O, Cr shares edges with 9 Li and 3 Ge, and corners with 6 Li. Through its 6 O, Ge shares edges with 9 Li and 3 Cr, and corners with 6 Li.", "The Li₂GeO₃ in the mixture lies 5 meV per atom below a measured form, which is in space group Cmc2_1 (COD 8103600).", "The magnetic order is undecided, since the lowest states are too close to rank with confidence.", "The gap depends on the order: in r²SCAN+U and on the same k-points, another state, with opposed spins and no net moment, has a gap that is 0.23 eV wider.", "Occupations of the d shells' natural orbitals, out of 1 for each spin, with U = 1 eV on Cr: Cr, majority 0.98 × 2, 0.43, 0.37, 0.34 and minority 0.34, 0.32, 0.20, 0.14, 0.13.", "The electrons with a U may settle in several states, and this is the lowest that a search found in this cell.", "The band gap is direct, at the zone-boundary point k = (0, 1, 0). Both edges of the gap belong to the majority spin. Here k is in the reciprocal axes of the conventional cell.", "In our tests on oxides of tetravalent or pentavalent Cr, so narrow a gap in r²SCAN with a U was typically a quarter of HSE06's. So it may be several times too narrow, though the only one that we could set against measurement was too wide."]}, "run_times": {"relaxation_and_ground_state": ["The learned potential PET-OMat, first guess at the structure, which DFT may not use (12 atoms): 8 s on 4 vCPUs (Intel Xeon).", "r²SCAN+U single point, 11 runs (12 atoms): from 11 s (5×5×5 k-mesh, light settings) to 28 s (180 k-points, spin-polarised, light settings) on 4 vCPUs (Intel Xeon), summing to 3.7 min.", "r²SCAN+U single point, 10 runs (spin-polarised): from 12 s (24 atoms, 75 k-points, light settings) to 1.8 min (48 atoms, 112 k-points) on 16 vCPUs (Intel Xeon), summing to 6.3 min.", "r²SCAN+U search for the lowest filling of the orbitals, 2 runs (12 atoms, 3×3×3 k-mesh, spin-polarised, light settings): 18 to 36 s each on 4 vCPUs (Intel Xeon).", "r²SCAN+U relaxation (12 atoms, 192 k-points, spin-polarised, 7 steps): 36 s on 16 vCPUs (Intel Xeon).", "r²SCAN+U single point with band energies, 3 runs (12 atoms, 448 k-points, spin-polarised): from 21 s (bands at 17 k-points) to 45 s (bands at 366 k-points) on 16 vCPUs (Intel Xeon), summing to 91 s.", "Together these used 2.5 vCPU-hours."]}}